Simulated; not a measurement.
{"formula": "IrIn3", "space_group": "Pnma", "property": "surface energy and work function", "of": {"face": "(0 1 1)", "termination": "In, with Ir at 0.47 Å beneath it as cut"}, "method": {"name": "r²SCAN on a slab", "program": "dft", "known_error": "In our r²SCAN tests, work functions were 0.2 eV too low on average and up to 0.7 (37 faces of 16 crystals), and five elements' mean surface energies within 21% of measurement; compounds' are untested."}, "notes": ["The surface stress is rough: in our test on one face of a metal, it went from 0.8 to 1.9 N/m with the mesh and the thickness.", "The cut breaks 29.6 In–In (3.05 to 3.59 Å) and 16.2 Ir–In (2.76 to 2.96 Å) bonds per nm², for the two new faces together.", "The slab is bare and stoichiometric. A learned potential (PET-OMat) chose its cut and starting positions, from which r²SCAN relaxed it. A reconstruction may have been missed, and no other thickness was tried.", "The values leave out spin–orbit coupling."], "caution": "Some of these results are doubtful; see the notes after them.", "values": {"surface_energy_J_per_m2": 0.89, "work_function_eV": 3.87, "tensile_surface_stress_averaged_over_directions_N_per_m": 0.7, "outer_atoms_move_out_from_slab_middle_A": {"In": 0.14}}, "structure": {"cell": {"a": 7.494, "b": 8.349, "c": 5.345}, "sites": [["Ir", "4c", 0.1281, 0.25, 0.0625], ["In", "4c", 0.4913, 0.25, 0.918], ["In", "8d", 0.1687, 0.5537, 0.8634]], "relaxed_in": "r²SCAN", "starting_structure": "a calculated one from the Materials Project", "slab": {"atoms": 48, "thickness_A": 13.5, "surface_cell": {"a": 7.49, "b": 9.91, "gamma": 90.0}}}, "ground_state": {"method": "r²SCAN", "program": "dft", "energy_above_hull_meV_per_atom": 0, "magnetic_order": "none"}, "notes_on_the_results": {"notes": ["Relaxing moves In atoms by up to 2.0 Å, so the values are of a face that has rearranged, and may no longer end as it was cut.", "Another cut of this face gives 0.75 J/m²."]}, "run_times": {"this_property": ["The learned potential PET-OMat, first guess at the structure, which DFT may not use (16 atoms): 6 s on 4 vCPUs (AMD EPYC).", "The learned potential PET-OMat, screening and relaxations of candidate slabs, 3 runs (at most 112 atoms): from 61 s (1 face) to 4.0 min (13 faces) on 16 vCPUs (Intel Xeon), summing to 6.0 min.", "r²SCAN relaxation in a fixed cell, 4 runs (cell with vacuum): from 34 s (32 atoms, 35 k-points, 5 steps) to 86 s (48 atoms, 20 k-points, 6 steps) on 16 vCPUs (AMD EPYC), summing to 3.9 min.", "r²SCAN single point, 7 runs: from 22 s (16 atoms, 693 k-points) to 3.7 min (48 atoms, 48 k-points, cell with vacuum) on 16 vCPUs, summing to 8.2 min.", "Together these used 4.9 vCPU-hours.", "These runs were for 4 cuts of its faces together."]}}